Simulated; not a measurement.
{"formula": "LaY7Sc2", "space_group": "Immm", "property": "Bader charges", "method": {"name": "r²SCAN, with Bader's analysis of the density", "program": "our DFT code", "known_error": "In our tests on over 100 crystals, our DFT code's and VASP's mean charges of an element differed by 0.01 e in the median, and by about 0.3 e at most, in perchlorates, where our DFT code's match a calculation with all the electrons."}, "notes": ["Sites are numbered by element in the order of the structure's list, and are given only where an element's atoms differ by 0.05 e or more.", "A Bader charge is not an oxidation state: in a salt it's usually smaller, and in an alloy it also counts how the atoms share the space.", "Our own script averages the atoms' charges, and gives any maximum of the density on a bond between two like atoms of a non-metal or metalloid to those atoms.", "The remaining notes are on the crystal's structure and ground state.", "r²SCAN can give a metal moments that are too large, or that the real one lacks, and can choose the wrong order."], "caution": "Some of these results are doubtful; see the notes after them.", "values": {"mean_charges_e": null}, "structure": {"cell": {"a": 5.435, "b": 7.101, "c": 16.707}, "sites": [["La", "2a", 0, 0, 0], ["Y", "2d", 0.5, 0, 0.5], ["Y", "4i", 0, 0, 0.2027], ["Y", "8l", 0, 0.2473, 0.386], ["Sc", "4j", 0.5, 0, 0.3003]], "relaxed_in": "r²SCAN", "starting_structure": "a calculated one from the Alexandria database"}, "ground_state": {"method": "r²SCAN", "program": "our DFT code", "energy_above_hull_meV_per_atom": 65, "magnetic_order": "antiferromagnetic"}, "notes_on_the_results": {"notes": ["A run for this analysis departs from the ground state's: a moment differs by 0.73 μB. So one of the two isn't converged, or they are in different states. For that reason its figures, which follow, don't count as the crystal's values.", "Bader charges, in e, as each element's mean: La −0.14, Y +0.27 and Sc −0.89.", "Where an element's atoms differ, their charges by site are: Y1 −0.27, Y2 −0.15 and Y3 +0.62.", "The atoms' regions have mean volumes, in Å³, of: La 38.6, Y 30.3 and Sc 35.8.", "The remaining notes are on the crystal's structure and ground state.", "In its magnetic order, a distortion strains the crystal by up to 0.2%, which is averaged out in the structure that is given."]}, "run_times": {"this_property": ["Our DFT code, r²SCAN single point with Bader charges (20 atoms, 144 k-points, spin-polarised): 12 min on 16 vCPUs (AMD EPYC)."]}}